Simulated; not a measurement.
{"formula": "Ti4N", "space_group": "Cmmm", "property": "electric field gradients and quadrupole couplings", "method": {"name": "r²SCAN", "program": "dft", "known_error": "In our tests on 74 crystals, 83 quadrupole couplings of various elements lay typically 10% from the measured ones, and within 25% four times in five, though small ones can be far off."}, "notes": ["The gradients are for atoms at rest. Vzz is the tensor's principal value of largest size. A coupling is the size of eQVzz/h, for the isotope's tabulated quadrupole moment Q (Stone, IAEA, INDC(NDS)-0833, 2021). A site's number counts its element's sites in the structure's order."], "caution": "Some of these results are doubtful; see the notes after them.", "values": {"sites": {"Ti1": {"Vzz_1e21_V_per_m2": 4.92, "asymmetry": 0.28, "isotope": "49Ti", "quadrupole_coupling_size_MHz": 29.4, "highest_NQR_line_MHz": 6.25}, "Ti2": {"Vzz_1e21_V_per_m2": -4.58, "asymmetry": 0.26, "isotope": "49Ti", "quadrupole_coupling_size_MHz": 27.3, "highest_NQR_line_MHz": 5.82}, "N": {"Vzz_1e21_V_per_m2": -0.53, "asymmetry": 0.77, "Vzz_axis": "along b (towards a neighbouring Ti)", "isotope": "14N", "quadrupole_coupling_size_MHz": 0.262, "highest_NQR_line_MHz": 0.247}}}, "structure": {"cell": {"a": 6.972, "b": 6.928, "c": 3.018}, "sites": [["Ti", "4g", 0.2963, 0, 0], ["Ti", "4j", 0, 0.203, 0.5], ["N", "2c", 0.5, 0, 0.5]], "relaxed_in": "r²SCAN", "starting_structure": "a calculated one from the Alexandria database"}, "ground_state": {"method": "r²SCAN", "program": "dft", "energy_above_hull_meV_per_atom": 32, "magnetic_order": "none"}, "notes_on_the_results": {"notes": ["By Löwdin's projections, N's p orbital along the axis of Vzz holds 1.43 electrons, and the two across it 1.42 each on average. These counts move charge from anions to cations, so they compare only between sites with like neighbours, and to about 0.03 electron. In our tests an imbalance of under 0.2 electron followed the gradient poorly.", "At Ti1 and Ti2, a coarser mesh of k-points may change the gradient by up to a quarter, or by 0.04 × 10²¹ V/m² where it is small."]}, "run_times": {"this_property": ["r²SCAN single point with electric field gradients (5 atoms, 5,184 k-points): 10 s on 16 vCPUs (AMD EPYC).", "r²SCAN single point with electric field gradients (5 atoms, 2,548 k-points): 19 s on 4 vCPUs (AMD EPYC).", "r²SCAN single point (5 atoms, 1,152 k-points): 12 s on 4 vCPUs (AMD EPYC).", "Together these used 4.7 vCPU-minutes."]}}